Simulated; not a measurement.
{"formula": "CuCoSnS4", "space_group": "Imma", "property": "Seebeck coefficient against doping and temperature", "of": {"carriers": "holes"}, "method": {"name": "Boltzmann equation at a constant relaxation time, on HSE06's bands with spin–orbit coupling, as our own script fitted them to its levels and r²SCAN's", "program": "The DFT code and BoltzTraP2 26.3.1", "known_error": "In our tests on 16 doped crystals with gaps under 1 eV in r²SCAN, it missed 66 measured coefficients by 20 μV/K in the median, and nine in ten by under 70."}, "notes": ["BoltzTraP2 interpolated the bands from 355 k-points that symmetry leaves distinct, and misses further points near the edges by about 2 meV.", "Each mass is that of one parabolic band with as many holes and the same conductivity or Seebeck coefficient.", "The values without an axis are for grains of all orientations side by side.", "While one sign of carrier conducts, the coefficient depends on how the relaxation time changes with energy, and not on its length. The second set of values has scattering in proportion to the density of states, which in doped crystals missed measurements by more, nearly always falling short, and sometimes had the wrong sign.", "Doping only moves the Fermi level in the static crystal's bands, which is crude at 10²¹ per cm³. Phonon drag and polarons are left out, and whether the crystal can be so doped or so heated isn't calculated.", "The remaining notes are on the crystal's structure and ground state.", "r²SCAN puts Cu's and Ag's filled d levels too high, so such a compound's gap is typically 0.6 to 1.1 eV too narrow, and can close."], "caution": "Some of these results are doubtful; see the notes after them.", "values": {"seebeck_coefficient_microvolt_per_K": null}, "structure": {"cell": {"a": 7.002, "b": 7.135, "c": 9.988}, "sites": [["Cu", "4e", 0, 0.25, 0.6321], ["Co", "4c", 0.25, 0.25, 0.25], ["Sn", "4a", 0, 0, 0], ["S", "8h", 0, 0.0318, 0.2519], ["S", "8i", 0.2454, 0.25, 0.4804]], "relaxed_in": "r²SCAN", "starting_structure": "a calculated one from the Alexandria database"}, "ground_state": {"method": "r²SCAN", "program": "dft", "energy_above_hull_meV_per_atom": 3, "magnetic_order": "none"}, "notes_on_the_results": {"notes": ["The fit to HSE06's levels misses by more than our check allows. So the figures are only a guide, and aren't counted as this crystal's values.", "The bands are r²SCAN's, corrected by a fit to HSE06's own levels at 60 k-points. Near the edges the fit misses a point that is left out of it by about 31 meV, on average.", "The bands have a gap of 1.39 eV, against a gap of 0.57 eV in r²SCAN with spin–orbit coupling.", "Within 0.3 eV of their top, the valence bands have maxima at Γ (one valley), at a point near k = (0.25, 0, 0) (2 valleys, 0.02 eV lower), at Γ (one valley, 0.18 eV lower) and at the zone-boundary point k = (0, 0.5, 0.5) (2 valleys, 0.27 eV lower). Here k is in the reciprocal axes of the conventional cell. Near the valence band's top the fit misses one of HSE06's own levels by 82 meV, so a valley there may be only the fit's, and the holes' masses and coefficients may be well off. Near the conduction band's bottom the fit misses one of HSE06's own levels by 27 meV. Valleys with a barrier of under 15 meV between them count as one.", "At 900 K and light doping, the undoped crystal's own electrons and holes shrink the second set's values, which then hang on the gap.", "The undoped values hang on the gap, and the coefficient above all on the assumption that electrons and holes have the same relaxation time. At 900 K they hold only for a perfect crystal, since a real one's defects can outnumber so few carriers. At 300 and 600 K the gap is too wide for the sums to give them.", "The highest power factor is sought among the dopings of 10¹⁷ to 10²¹ per cm³ that give the coefficient the carriers' own sign, and leave the Fermi level within 0.5 eV of the gap. At 900 K it is still rising at one of those limits."]}, "run_times": {"this_property": ["r²SCAN+SOC single point with band energies, 10 runs (14 atoms, 72 k-points): from 18 s (bands at 5 k-points) to 68 s (bands at 37 k-points) on 16 vCPUs, summing to 6.9 min.", "Gaussian-process model of a hybrid's correction to the bands, 5 runs: 1 to 3 s each on 4 vCPUs (AMD EPYC), summing to 10 s.", "HSE06+SOC single point with band energies, 4 runs (14 atoms, 16 k-points, light settings): from 2.6 min to 4.4 min (both of those: bands at 12 k-points) on 16 vCPUs (Intel Xeon), summing to 14 min.", "BoltzTraP2, band interpolation and Boltzmann transport (14 atoms, 12 bands, 355 irreducible k-points): 10 s on 4 vCPUs (AMD EPYC).", "BoltzTraP2, band interpolation and search for valleys (14 atoms, 12 bands, 355 irreducible k-points): 7 s on 4 vCPUs (AMD EPYC).", "Together these used 5.5 vCPU-hours."]}}